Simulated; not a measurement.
{"formula": "Na2MgHf2S6", "space_group": "C2/m", "property": "refractive index and optical absorption", "method": {"name": "r²SCAN by independent particles, moved to HSE06's gap, without excitons, local fields, phonons or spin–orbit coupling", "program": "dft", "known_error": "In our tests on 54 crystals with direct gaps over 1.2 eV, it missed the refractive index measured below the gap by 3% on average, while Abbe numbers were about a quarter too high, and absorption near the edge was often only half the measured."}, "notes": ["The onsets share the error of HSE06's gap. In our tests on 150 semiconductors to which it gave 1 to 4 eV, HSE06 missed the measured gap by 0.3 eV on average, and was up to about 1 eV too narrow in ionic ones.", "Coordinates of k are in the reciprocal axes of the conventional cell.", "The remaining notes are on the crystal's structure and ground state.", "The gap in r²SCAN is typically 20 to 30% too narrow, by our tests."], "structure": {"cell": {"a": 6.391, "b": 11.158, "c": 7.011, "beta": 107.39}, "sites": [["Na", "4g", 0, 0.1639, 0], ["Mg", "2c", 0, 0, 0.5], ["Hf", "4h", 0, 0.3337, 0.5], ["S", "4i", 0.2696, 0, 0.2874], ["S", "8j", 0.2405, 0.1719, 0.7142]], "relaxed_in": "r²SCAN", "starting_structure": "a calculated one from the Alexandria database"}, "values": {"refractive_index_at_long_wavelengths": 2.37, "electronic_permittivity": 5.61, "refractive_index_at_589_nm": 2.53, "refractive_index_at_589_nm_by_polarisation": {"perpendicular to the ab plane": 2.34, "along b": 2.61, "along a": 2.62}, "birefringence_at_long_wavelengths": 0.204, "birefringence_at_589_nm": 0.276, "abbe_number": 11, "onset_of_direct_absorption_at_1_per_μm_eV": 3.41, "onset_above_band_gap_eV": 0.75, "onset_of_direct_absorption_at_10_per_μm_eV": 3.58, "direct_absorption_at_589_nm_per_μm": 0, "efficiency_of_an_ideal_solar_cell_0.5_μm_thick_by_direct_absorption_percent": 1.5}, "ground_state": {"method": "r²SCAN", "program": "dft", "energy_above_hull_meV_per_atom": 0, "magnetic_order": "none"}, "notes_on_the_results": {"notes": ["Every transition is moved up by 0.56 eV, which makes the least direct gap 3.06 eV, as in HSE06. The band gap in HSE06 is 2.66 eV, and without phonons nothing is absorbed between the two.", "The transition across r²SCAN's least direct gap, at the zone-boundary point k = (0, 1, 0), is forbidden or nearly so: its Kane energy 2|p|²/m is under 0.01 eV. The first transition at that point whose mean Kane energy is 1 eV or more lies 0.66 eV higher.", "Direct absorption that is under 1 per μm, but can still matter in a thick piece, begins at the least direct gap of 3.06 eV.", "The polarisations' onsets lie close together: their spread, from where one reaches 1 per μm to where all do, is 0.05 eV.", "Up to 10 eV, the mean ε₂, smoothed by 0.1 eV, has peaks of 9.5 at 3.8 eV, 7.1 at 6.9 eV and 6.5 at 8.9 eV.", "Sunlight (AM1.5G) offers 4.4 mA/cm² above the band gap of 2.66 eV, of which a film 500 nm thick on a mirror, with no reflection at its front, absorbs 0.7 by direct transitions. With only the radiative loss of a perfect absorber with that gap, a film's efficiency would be 1.5%. With so indirect a gap a real film also absorbs with a phonon's help, as silicon does, and could be far more efficient.", "Spin–orbit coupling, which is left out, narrows the band gap by 0.07 eV, but hardly changes the least direct one."]}, "run_times": {"this_property": ["HSE06 single point with band energies (11 atoms, 36 k-points, bands at 4 k-points): 12 s on 16 vCPUs (AMD EPYC).", "r²SCAN single point with independent-particle optics (11 atoms, 80 k-points, 114 bands, k·p interpolation between the k-points): 1.9 min on 4 vCPUs (Intel Xeon).", "r²SCAN single point with independent-particle optics (11 atoms, 80 k-points, 1 k-point for the optics, 32 empty bands): 14 s on 4 vCPUs (AMD EPYC).", "Together these used 12 vCPU-minutes."]}}